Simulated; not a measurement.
{"material": "amorphous Be₀.₆Hf₀.₄O₁.₄ on Ge", "family": "amorphous insulators on silicon, germanium and other cubic channels", "design": {"channel": "Ge", "host": "Be", "guest": "Hf", "share": 0.4, "nitrogen": 0}, "what": "one periodic stack of amorphous Be₀.₆Hf₀.₄O₁.₄ and Ge(001), with two interfaces", "formula": "Be36Hf24Ge88O100", "method": "A stack is periodic, with two abrupt interfaces on Ge(001), and has no native oxide, interlayer, hydrogen or fixed charge. The insulator has just enough extra anions to take the electrons of the faces' cut bonds. The insulator was melted and quenched between the faces by the learned potential PET-MAD, with every mass set to 25 u, under restraints that keep the channel whole, its back bonds free of anions, the anions apart and the film unpolarised. Then r²SCAN relaxed it for up to about eight steps at one k-point, with the channel's inner planes held, and lined up the two sides by the potentials at their atoms. The insulator's edges are medians over 6 cells of the glass alone, which PET-MAD quenched and r²SCAN relaxed. They are from PBE0 with 1/ε∞ of exact exchange, in one snapshot of PET-MAD's zero-point and 300 K vibrations. The channel's edges are HSE06's at r²SCAN's lattice, with the valence edge raised as spin–orbit coupling raises r²SCAN's. The code is our DFT code, but for the channel's lattice and spin–orbit shift and the glass's ε∞, which are VASP's.", "check_against_measurements": {"summary": "This method failed its check, against internal photoemission from one group on 12 channels and photoemission from seven groups on silicon. Between channels, a change in the insulator's conduction edge over the channel's valence edge was 0.68 eV off (root mean square), where 0.5 was allowed and predicting no change gives 0.70. A change of insulator was 0.69 eV off for electrons, against 0.64, and 0.87 for holes, against 0.92. Without silica, both were about twice as far off as predicting no change. Against internal photoemission, the conduction edges of insulators other than silica lay 0.5 eV too low on silicon, on average, and 0.5 eV too high on germanium. Barriers for holes were 0.7 eV too high on average, and Al₂O₃'s and HfO₂'s on silicon 0.9 to 2.3 eV too high. Nine of the alloy channels weren't compared, SiGe among them. The channel's gap, which the barrier for electrons subtracts, is unchecked, as are the density, the permittivity and the bonds.", "properties": {}}, "caveats": ["The potential feels no long-range field, and it sets where the ions near the interface end up, and so the interface's dipole. Melting eight pairs again in r²SCAN moved their mean barriers by up to 0.7 eV, and the standard errors leave that out.", "A stack has a gap if r²SCAN gives it over 0.3 eV at its one k-point. The others are averaged in, and the mean is unsound if they are the majority.", "By our own rule, a cell is partly crystallised if its cations' strongest Bragg peak is over half a perfect crystal's. Glassy ones have 0.15 to 0.4 of it, and some lie between.", "The hybrid's gaps of these glasses can miss those of real films by about 2 eV either way. Silica's is 9.9 eV against a measured 8.9 (Afanas'ev and Stesmans, 2000)."], "this_stack": {"electron_barrier_ev": 3.102, "hole_barrier_ev": 3.235, "r2scan_gap_at_one_k_point_ev": 0.803}, "mean_of_all_stacks": {"electron_barrier_ev": 3.262, "hole_barrier_ev": 3.072, "percent_with_a_gap": 90.0}, "partly_crystallised": false, "strongest_bragg_peak_of_the_cations": 0.136, "mean_atom_of_the_channel_faces": {"bonds_to_insulator_anions": 2.125, "bonds_to_insulator_cations": 0.0, "bonds_along_the_face": 0.0, "share_with_under_four_bonds": 0.0}, "largest_force_left_ev_angstrom": 0.08, "quench_ps": 15.0, "structure_from_learned_potential": {"lattice_angstrom": [[11.361, 0.0, 0.0], [0.0, 11.361, 0.0], [0.0, 0.0, 29.705]], "sites_fractional": [["Ge", 0.0209, 0.0141, 0.4819], ["Ge", 0.2169, 0.2403, 0.4918], ["Ge", 0.9835, 0.4829, 0.4718], ["Ge", 0.2702, 0.7636, 0.4792], ["Ge", 0.4936, 0.9997, 0.4824], ["Ge", 0.731, 0.2121, 0.4794], ["Ge", 0.5309, 0.4966, 0.4753], ["Ge", 0.7127, 0.7291, 0.4788], ["Ge", 0.1265, 0.3672, 0.4312], ["Ge", 0.3672, 0.1353, 0.4386], ["Ge", 0.1283, 0.8778, 0.4325], ["Ge", 0.3786, 0.6133, 0.4336], ["Ge", 0.6393, 0.3639, 0.428], ["Ge", 0.8765, 0.113, 0.4317], ["Ge", 0.6152, 0.8754, 0.4309], ["Ge", 0.8705, 0.6328, 0.4322], ["Ge", 0.997, 0.2457, 0.3837], ["Ge", 0.2537, 0.0045, 0.3854], ["Ge", 0.0007, 0.7535, 0.3848], ["Ge", 0.2494, 0.4968, 0.3844], ["Ge", 0.4968, 0.2484, 0.385], ["Ge", 0.7483, 0.9949, 0.3836], ["Ge", 0.4945, 0.7463, 0.3835], ["Ge", 0.7551, 0.5018, 0.3825], ["Ge", 0.125, 0.125, 0.3346], ["Ge", 0.375, 0.375, 0.3346], ["Ge", 0.125, 0.625, 0.3346], ["Ge", 0.375, 0.875, 0.3346], ["Ge", 0.625, 0.125, 0.3346], ["Ge", 0.875, 0.375, 0.3346], ["Ge", 0.625, 0.625, 0.3346], ["Ge", 0.875, 0.875, 0.3346], ["Ge", 0.0, 0.0, 0.2868], ["Ge", 0.25, 0.25, 0.2868], ["Ge", 0.0, 0.5, 0.2868], ["Ge", 0.25, 0.75, 0.2868], ["Ge", 0.5, 0.0, 0.2868], ["Ge", 0.75, 0.25, 0.2868], ["Ge", 0.5, 0.5, 0.2868], ["Ge", 0.75, 0.75, 0.2868], ["Ge", 0.125, 0.375, 0.239], ["Ge", 0.375, 0.125, 0.239], ["Ge", 0.125, 0.875, 0.239], ["Ge", 0.375, 0.625, 0.239], ["Ge", 0.625, 0.375, 0.239], ["Ge", 0.875, 0.125, 0.239], ["Ge", 0.625, 0.875, 0.239], ["Ge", 0.875, 0.625, 0.239], ["Ge", 0.0, 0.25, 0.1912], ["Ge", 0.25, 0.0, 0.1912], ["Ge", 0.0, 0.75, 0.1912], ["Ge", 0.25, 0.5, 0.1912], ["Ge", 0.5, 0.25, 0.1912], ["Ge", 0.75, 0.0, 0.1912], ["Ge", 0.5, 0.75, 0.1912], ["Ge", 0.75, 0.5, 0.1912], ["Ge", 0.125, 0.125, 0.1434], ["Ge", 0.375, 0.375, 0.1434], ["Ge", 0.125, 0.625, 0.1434], ["Ge", 0.375, 0.875, 0.1434], ["Ge", 0.625, 0.125, 0.1434], ["Ge", 0.875, 0.375, 0.1434], ["Ge", 0.625, 0.625, 0.1434], ["Ge", 0.875, 0.875, 0.1434], ["Ge", 0.0157, 0.9877, 0.0986], ["Ge", 0.2511, 0.2474, 0.0969], ["Ge", 0.005, 0.4977, 0.0938], ["Ge", 0.2626, 0.7395, 0.0951], ["Ge", 0.5042, 0.0003, 0.0952], ["Ge", 0.7551, 0.2446, 0.0947], ["Ge", 0.5139, 0.4972, 0.0938], ["Ge", 0.7502, 0.7466, 0.0926], ["Ge", 0.1391, 0.3746, 0.0471], ["Ge", 0.3675, 0.1179, 0.0501], ["Ge", 0.1397, 0.8654, 0.0497], ["Ge", 0.4048, 0.6346, 0.0453], ["Ge", 0.6369, 0.3702, 0.0436], ["Ge", 0.8994, 0.1201, 0.0555], ["Ge", 0.6373, 0.8878, 0.0451], ["Ge", 0.8759, 0.6147, 0.0442], ["Ge", 0.0035, 0.25, 0.0041], ["Ge", 0.2539, 0.986, 0.993], ["Ge", 0.9921, 0.7611, 0.0033], ["Ge", 0.2941, 0.4825, 0.0062], ["Ge", 0.4868, 0.2537, 0.0043], ["Ge", 0.8037, 0.9882, 0.0043], ["Ge", 0.5008, 0.795, 0.9917], ["Ge", 0.7902, 0.4606, 0.993], ["Be", 0.5864, 0.0942, 0.554], ["O", 0.1202, 0.0162, 0.7056], ["Be", 0.5615, 0.2592, 0.621], ["O", 0.4133, 0.1915, 0.8797], ["O", 0.1416, 0.9418, 0.9544], ["Be", 0.5651, 0.3834, 0.8051], ["Hf", 0.5928, 0.8746, 0.6892], ["O", 0.7135, 0.7742, 0.7192], ["O", 0.8777, 0.3801, 0.4903], ["Be", 0.8693, 0.0892, 0.7967], ["Hf", 0.0057, 0.6739, 0.8025], ["Be", 0.5102, 0.6237, 0.8214], ["Be", 0.5118, 0.8098, 0.7885], ["O", 0.3937, 0.3721, 0.9785], ["Be", 0.4701, 0.6396, 0.73], ["O", 0.2612, 0.6847, 0.6253], ["O", 0.5513, 0.6817, 0.7717], ["O", 0.1319, 0.217, 0.7386], ["Hf", 0.8752, 0.3774, 0.8073], ["O", 0.7291, 0.7955, 0.5318], ["Be", 0.2587, 0.5204, 0.7179], ["O", 0.5437, 0.423, 0.9104], ["O", 0.2426, 0.3067, 0.5449], ["O", 0.5388, 0.166, 0.9588], ["O", 0.2572, 0.741, 0.5398], ["O", 0.946, 0.5263, 0.7697], ["Be", 0.9016, 0.9248, 0.5683], ["O", 0.5579, 0.2389, 0.6819], ["O", 0.0354, 0.1757, 0.9526], ["Be", 0.7048, 0.2086, 0.8411], ["Hf", 0.2812, 0.8347, 0.8254], ["Hf", 0.803, 0.1936, 0.6047], ["O", 0.505, 0.7522, 0.5917], ["Hf", 0.2979, 0.5219, 0.81], ["Hf", 0.8782, 0.5208, 0.7067], ["O", 0.1406, 0.168, 0.8734], ["Hf", 0.5567, 0.1355, 0.7484], ["O", 0.5076, 0.5223, 0.6992], ["O", 0.72, 0.5446, 0.74], ["Hf", 0.8884, 0.1607, 0.9037], ["Be", 0.203, 0.2033, 0.6931], ["O", 0.1498, 0.6249, 0.7021], ["Be", 0.9111, 0.4644, 0.9007], ["O", 0.8573, 0.031, 0.5987], ["O", 0.5958, 0.9862, 0.9151], ["Hf", 0.4301, 0.0451, 0.9188], ["O", 0.0761, 0.8188, 0.6579], ["O", 0.0424, 0.4927, 0.9134], ["Hf", 0.2872, 0.1343, 0.8316], ["O", 0.4133, 0.4854, 0.5909], ["Be", 0.6737, 0.9837, 0.8172], ["Be", 0.236, 0.7156, 0.7343], ["Hf", 0.285, 0.3635, 0.6062], ["O", 0.7086, 0.0138, 0.7255], ["Be", 0.1964, 0.5781, 0.6528], ["O", 0.6116, 0.8672, 0.8139], ["O", 0.8761, 0.8189, 0.6038], ["O", 0.5833, 0.7647, 0.9442], ["O", 0.0527, 0.6844, 0.5865], ["Hf", 0.4455, 0.6096, 0.6399], ["O", 0.6181, 0.6135, 0.4989], ["O", 0.2661, 0.8297, 0.7046], ["O", 0.4173, 0.2537, 0.6196], ["O", 0.6173, 0.1156, 0.5022], ["O", 0.5082, 0.3992, 0.519], ["O", 0.914, 0.3418, 0.5855], ["Be", 0.1318, 0.3336, 0.7647], ["Be", 0.659, 0.1093, 0.932], ["Be", 0.6929, 0.6717, 0.7587], ["O", 0.7622, 0.4326, 0.6631], ["Hf", 0.6761, 0.4976, 0.8802], ["Hf", 0.6298, 0.4068, 0.7093], ["O", 0.2117, 0.9976, 0.7939], ["O", 0.9685, 0.7984, 0.8494], ["O", 0.8524, 0.5116, 0.8534], ["O", 0.9673, 0.9298, 0.5254], ["O", 0.3766, 0.8759, 0.4945], ["Be", 0.9848, 0.7495, 0.6251], ["O", 0.3404, 0.9791, 0.8664], ["O", 0.0459, 0.3338, 0.8059], ["O", 0.0326, 0.7166, 0.9471], ["O", 0.9792, 0.3772, 0.6883], ["Be", 0.1717, 0.1827, 0.9286], ["O", 0.2153, 0.3177, 0.9266], ["O", 0.7999, 0.2135, 0.5341], ["Be", 0.1842, 0.7003, 0.581], ["O", 0.8999, 0.8779, 0.9792], ["O", 0.8382, 0.1818, 0.6726], ["Hf", 0.8344, 0.8688, 0.7508], ["O", 0.3914, 0.9103, 0.9717], ["O", 0.6228, 0.6444, 0.8527], ["Hf", 0.0423, 0.868, 0.9104], ["Be", 0.5218, 0.4234, 0.5685], ["Hf", 0.1157, 0.3581, 0.8706], ["O", 0.2192, 0.4344, 0.7561], ["O", 0.0454, 0.519, 0.5243], ["O", 0.4906, 0.9983, 0.5463], ["O", 0.4826, 0.7393, 0.6882], ["O", 0.7919, 0.7292, 0.7951], ["O", 0.7149, 0.1857, 0.8931], ["Be", 0.0409, 0.7125, 0.6948], ["Be", 0.8568, 0.8924, 0.8575], ["O", 0.4791, 0.4825, 0.8172], ["Be", 0.7051, 0.485, 0.617], ["Be", 0.0798, 0.3703, 0.6551], ["O", 0.6823, 0.3592, 0.8327], ["Hf", 0.702, 0.7296, 0.5924], ["O", 0.1849, 0.7826, 0.8835], ["Be", 0.2295, 0.8214, 0.6525], ["O", 0.6227, 0.3751, 0.6002], ["Be", 0.6987, 0.7611, 0.8378], ["O", 0.7498, 0.8298, 0.8806], ["O", 0.3241, 0.1452, 0.6936], ["O", 0.6313, 0.1496, 0.5981], ["Be", 0.4242, 0.2018, 0.668], ["Be", 0.0351, 0.9325, 0.682], ["O", 0.5613, 0.3138, 0.7619], ["Be", 0.8808, 0.3212, 0.5355], ["O", 0.2795, 0.3343, 0.8356], ["O", 0.2909, 0.9079, 0.6173], ["O", 0.2373, 0.5844, 0.9683], ["O", 0.8029, 0.5725, 0.5858], ["O", 0.7913, 0.4984, 0.9344], ["O", 0.8921, 0.9453, 0.6831], ["O", 0.9761, 0.765, 0.741], ["O", 0.3981, 0.8727, 0.7763], ["O", 0.3823, 0.6866, 0.8319], ["O", 0.1136, 0.1262, 0.5063], ["O", 0.3028, 0.4923, 0.6665], ["Be", 0.0591, 0.1024, 0.7376], ["O", 0.9289, 0.9948, 0.8875], ["O", 0.812, 0.3359, 0.743], ["Hf", 0.9733, 0.5252, 0.5836], ["O", 0.9263, 0.0785, 0.7501], ["O", 0.7812, 0.0861, 0.9587], ["O", 0.1708, 0.7389, 0.7849], ["O", 0.6351, 0.1133, 0.8097], ["O", 0.8156, 0.9662, 0.8115], ["O", 0.6853, 0.8812, 0.6332], ["O", 0.3372, 0.6145, 0.7463], ["O", 0.2996, 0.5112, 0.8849], ["O", 0.1263, 0.5582, 0.837], ["O", 0.621, 0.5952, 0.6262], ["Be", 0.8253, 0.9235, 0.6353], ["Be", 0.8357, 0.0678, 0.7047], ["Hf", 0.3855, 0.8592, 0.568], ["O", 0.8836, 0.337, 0.9843], ["Hf", 0.3028, 0.9884, 0.7319], ["Hf", 0.1658, 0.6135, 0.909], ["O", 0.1736, 0.276, 0.6506], ["O", 0.1159, 0.4762, 0.6233], ["O", 0.8474, 0.1944, 0.8267], ["O", 0.2818, 0.1094, 0.9535], ["Be", 0.8795, 0.2881, 0.7011], ["O", 0.9387, 0.6433, 0.6642], ["Be", 0.6474, 0.8568, 0.9129], ["O", 0.9361, 0.326, 0.8847], ["O", 0.4836, 0.0004, 0.7094], ["O", 0.4003, 0.1252, 0.7784], ["Hf", 0.3819, 0.3608, 0.9026]]}, "structure_after_r2scan": {"lattice_angstrom": [[11.361, 0.0, 0.0], [0.0, 11.361, 0.0], [0.0, 0.0, 29.705]], "sites_fractional": [["Ge", 0.0136, 0.0164, 0.4794], ["Ge", 0.209, 0.2432, 0.4881], ["Ge", 0.9746, 0.4857, 0.4703], ["Ge", 0.264, 0.7672, 0.476], ["Ge", 0.4864, 0.0036, 0.479], ["Ge", 0.7232, 0.216, 0.4762], ["Ge", 0.5236, 0.5004, 0.4738], ["Ge", 0.7045, 0.7333, 0.476], ["Ge", 0.1191, 0.3722, 0.4299], ["Ge", 0.3614, 0.1381, 0.4372], ["Ge", 0.1228, 0.88, 0.431], ["Ge", 0.3713, 0.6147, 0.4333], ["Ge", 0.6312, 0.3676, 0.4271], ["Ge", 0.8703, 0.1158, 0.4306], ["Ge", 0.6092, 0.8786, 0.4291], ["Ge", 0.8648, 0.6359, 0.4316], ["Ge", 0.9942, 0.2453, 0.3827], ["Ge", 0.2521, 0.0043, 0.3841], ["Ge", 0.9984, 0.7522, 0.3835], ["Ge", 0.2472, 0.4965, 0.383], ["Ge", 0.4942, 0.2477, 0.3836], ["Ge", 0.7465, 0.9943, 0.3822], ["Ge", 0.4914, 0.745, 0.3827], ["Ge", 0.7529, 0.5008, 0.3818], ["Ge", 0.125, 0.125, 0.3346], ["Ge", 0.375, 0.375, 0.3346], ["Ge", 0.125, 0.625, 0.3346], ["Ge", 0.375, 0.875, 0.3346], ["Ge", 0.625, 0.125, 0.3346], ["Ge", 0.875, 0.375, 0.3346], ["Ge", 0.625, 0.625, 0.3346], ["Ge", 0.875, 0.875, 0.3346], ["Ge", 0.0, 0.0, 0.2868], ["Ge", 0.25, 0.25, 0.2868], ["Ge", 0.0, 0.5, 0.2868], ["Ge", 0.25, 0.75, 0.2868], ["Ge", 0.5, 0.0, 0.2868], ["Ge", 0.75, 0.25, 0.2868], ["Ge", 0.5, 0.5, 0.2868], ["Ge", 0.75, 0.75, 0.2868], ["Ge", 0.125, 0.375, 0.239], ["Ge", 0.375, 0.125, 0.239], ["Ge", 0.125, 0.875, 0.239], ["Ge", 0.375, 0.625, 0.239], ["Ge", 0.625, 0.375, 0.239], ["Ge", 0.875, 0.125, 0.239], ["Ge", 0.625, 0.875, 0.239], ["Ge", 0.875, 0.625, 0.239], ["Ge", 0.0, 0.25, 0.1912], ["Ge", 0.25, 0.0, 0.1912], ["Ge", 0.0, 0.75, 0.1912], ["Ge", 0.25, 0.5, 0.1912], ["Ge", 0.5, 0.25, 0.1912], ["Ge", 0.75, 0.0, 0.1912], ["Ge", 0.5, 0.75, 0.1912], ["Ge", 0.75, 0.5, 0.1912], ["Ge", 0.125, 0.125, 0.1434], ["Ge", 0.375, 0.375, 0.1434], ["Ge", 0.125, 0.625, 0.1434], ["Ge", 0.375, 0.875, 0.1434], ["Ge", 0.625, 0.125, 0.1434], ["Ge", 0.875, 0.375, 0.1434], ["Ge", 0.625, 0.625, 0.1434], ["Ge", 0.875, 0.875, 0.1434], ["Ge", 0.0114, 0.991, 0.098], ["Ge", 0.2486, 0.2494, 0.0964], ["Ge", 0.0018, 0.5, 0.0937], ["Ge", 0.2577, 0.7433, 0.0946], ["Ge", 0.4997, 0.0047, 0.0949], ["Ge", 0.751, 0.2484, 0.0948], ["Ge", 0.5096, 0.5012, 0.0932], ["Ge", 0.7456, 0.7496, 0.0926], ["Ge", 0.133, 0.3757, 0.0459], ["Ge", 0.3606, 0.1185, 0.0481], ["Ge", 0.133, 0.8686, 0.0476], ["Ge", 0.3971, 0.637, 0.0439], ["Ge", 0.6293, 0.3715, 0.0425], ["Ge", 0.8921, 0.1225, 0.0545], ["Ge", 0.6296, 0.8897, 0.044], ["Ge", 0.8699, 0.6178, 0.044], ["Ge", 0.9933, 0.2541, 0.003], ["Ge", 0.2432, 0.9895, 0.9909], ["Ge", 0.9818, 0.7651, 0.0026], ["Ge", 0.2848, 0.4869, 0.0044], ["Ge", 0.4772, 0.257, 0.003], ["Ge", 0.7943, 0.9931, 0.0029], ["Ge", 0.4908, 0.7999, 0.99], ["Ge", 0.782, 0.4656, 0.9927], ["Be", 0.5713, 0.1034, 0.5507], ["O", 0.0996, 0.0243, 0.7025], ["Be", 0.5421, 0.2658, 0.6199], ["O", 0.3975, 0.1982, 0.8778], ["O", 0.129, 0.9458, 0.9525], ["Be", 0.5508, 0.3904, 0.8032], ["Hf", 0.5729, 0.8835, 0.6859], ["O", 0.6918, 0.7835, 0.7169], ["O", 0.8701, 0.3787, 0.4864], ["Be", 0.8509, 0.0951, 0.7946], ["Hf", 0.9893, 0.6819, 0.8], ["Be", 0.4925, 0.6295, 0.8187], ["Be", 0.4927, 0.817, 0.7866], ["O", 0.3829, 0.3742, 0.9766], ["Be", 0.4508, 0.6487, 0.7274], ["O", 0.2418, 0.6913, 0.6223], ["O", 0.5319, 0.6898, 0.7692], ["O", 0.1105, 0.2251, 0.7354], ["Hf", 0.8588, 0.3848, 0.8053], ["O", 0.7149, 0.8027, 0.5289], ["Be", 0.2402, 0.5288, 0.7152], ["O", 0.5279, 0.4336, 0.9078], ["O", 0.2327, 0.3109, 0.5411], ["O", 0.5256, 0.1721, 0.9561], ["O", 0.2433, 0.7491, 0.5365], ["O", 0.9292, 0.5337, 0.768], ["Be", 0.8847, 0.9348, 0.5655], ["O", 0.5377, 0.2453, 0.6796], ["O", 0.0221, 0.18, 0.9511], ["Be", 0.6903, 0.2151, 0.8393], ["Hf", 0.2626, 0.8416, 0.8232], ["Hf", 0.7842, 0.204, 0.6021], ["O", 0.4868, 0.7627, 0.5888], ["Hf", 0.2813, 0.5256, 0.807], ["Hf", 0.8618, 0.5318, 0.705], ["O", 0.1246, 0.1728, 0.8719], ["Hf", 0.5396, 0.1431, 0.7464], ["O", 0.4894, 0.5306, 0.6968], ["O", 0.702, 0.5539, 0.7375], ["Hf", 0.8745, 0.1658, 0.902], ["Be", 0.1812, 0.2098, 0.6897], ["O", 0.1307, 0.6334, 0.6991], ["Be", 0.8968, 0.4691, 0.8993], ["O", 0.837, 0.0404, 0.5954], ["O", 0.582, 0.991, 0.9134], ["Hf", 0.416, 0.05, 0.9164], ["O", 0.0568, 0.8274, 0.6546], ["O", 0.0289, 0.4995, 0.9105], ["Hf", 0.2711, 0.1409, 0.8295], ["O", 0.3944, 0.4929, 0.588], ["Be", 0.6563, 0.9905, 0.8162], ["Be", 0.2163, 0.7251, 0.7314], ["Hf", 0.2662, 0.3703, 0.6029], ["O", 0.6903, 0.0212, 0.7228], ["Be", 0.1779, 0.585, 0.6499], ["O", 0.5915, 0.8751, 0.8124], ["O", 0.8578, 0.8286, 0.6008], ["O", 0.5717, 0.7686, 0.9421], ["O", 0.0357, 0.6953, 0.5823], ["Hf", 0.4257, 0.6177, 0.6374], ["O", 0.6105, 0.6184, 0.4962], ["O", 0.2471, 0.8386, 0.7012], ["O", 0.3981, 0.2614, 0.6177], ["O", 0.608, 0.1194, 0.499], ["O", 0.5018, 0.4046, 0.5181], ["O", 0.8973, 0.3516, 0.5834], ["Be", 0.1134, 0.3403, 0.7623], ["Be", 0.6454, 0.1137, 0.9303], ["Be", 0.6731, 0.6805, 0.7564], ["O", 0.7454, 0.4441, 0.6612], ["Hf", 0.6628, 0.5069, 0.8789], ["Hf", 0.6122, 0.4161, 0.7067], ["O", 0.1933, 0.0059, 0.7917], ["O", 0.9523, 0.8044, 0.8474], ["O", 0.8381, 0.5179, 0.8523], ["O", 0.956, 0.9368, 0.5236], ["O", 0.3719, 0.8775, 0.4909], ["Be", 0.9673, 0.76, 0.6208], ["O", 0.3261, 0.9851, 0.8637], ["O", 0.0294, 0.3423, 0.8041], ["O", 0.0221, 0.7202, 0.9465], ["O", 0.9612, 0.3887, 0.6851], ["Be", 0.1574, 0.1865, 0.927], ["O", 0.2012, 0.3213, 0.925], ["O", 0.785, 0.2223, 0.5321], ["Be", 0.1679, 0.7092, 0.5775], ["O", 0.89, 0.8821, 0.9775], ["O", 0.8195, 0.1915, 0.6704], ["Hf", 0.8144, 0.8766, 0.748], ["O", 0.3803, 0.913, 0.9691], ["O", 0.6062, 0.6505, 0.8496], ["Hf", 0.0258, 0.8726, 0.9097], ["Be", 0.5054, 0.4309, 0.5677], ["Hf", 0.1017, 0.3623, 0.869], ["O", 0.2008, 0.4414, 0.7532], ["O", 0.0273, 0.5227, 0.524], ["O", 0.4751, 0.0082, 0.5428], ["O", 0.4634, 0.7478, 0.6853], ["O", 0.772, 0.7379, 0.7924], ["O", 0.7011, 0.1904, 0.8914], ["Be", 0.022, 0.7198, 0.6907], ["Be", 0.8425, 0.8985, 0.8551], ["O", 0.4619, 0.4887, 0.8133], ["Be", 0.6867, 0.4953, 0.6151], ["Be", 0.0617, 0.3788, 0.6519], ["O", 0.6668, 0.3672, 0.8314], ["Hf", 0.6824, 0.7382, 0.5892], ["O", 0.1682, 0.7895, 0.8814], ["Be", 0.2102, 0.8295, 0.6493], ["O", 0.6036, 0.3831, 0.6006], ["Be", 0.6807, 0.7688, 0.8352], ["O", 0.7343, 0.836, 0.8779], ["O", 0.3028, 0.1525, 0.691], ["O", 0.6125, 0.1592, 0.5951], ["Be", 0.404, 0.2082, 0.6658], ["Be", 0.0145, 0.9414, 0.6784], ["O", 0.5494, 0.3208, 0.7597], ["Be", 0.8684, 0.3286, 0.5333], ["O", 0.2607, 0.3363, 0.8317], ["O", 0.2708, 0.9148, 0.6135], ["O", 0.2309, 0.5842, 0.9641], ["O", 0.7824, 0.5803, 0.5829], ["O", 0.7779, 0.5024, 0.9337], ["O", 0.8726, 0.9545, 0.6796], ["O", 0.9527, 0.767, 0.7365], ["O", 0.3793, 0.8791, 0.7737], ["O", 0.3641, 0.6926, 0.8295], ["O", 0.1077, 0.1284, 0.5025], ["O", 0.2846, 0.5009, 0.6643], ["Be", 0.0389, 0.1097, 0.735], ["O", 0.9147, 0.0001, 0.8854], ["O", 0.7971, 0.3468, 0.7406], ["Hf", 0.9538, 0.5367, 0.583], ["O", 0.9068, 0.0835, 0.7478], ["O", 0.7682, 0.0905, 0.9572], ["O", 0.1507, 0.7524, 0.7809], ["O", 0.6196, 0.1205, 0.8078], ["O", 0.7978, 0.9725, 0.8095], ["O", 0.6663, 0.8903, 0.6302], ["O", 0.3177, 0.6236, 0.7433], ["O", 0.2803, 0.5095, 0.881], ["O", 0.1122, 0.571, 0.8338], ["O", 0.6005, 0.6038, 0.623], ["Be", 0.8055, 0.9327, 0.6319], ["Be", 0.8172, 0.0762, 0.7021], ["Hf", 0.3694, 0.8703, 0.5648], ["O", 0.8751, 0.3427, 0.9832], ["Hf", 0.2839, 0.9964, 0.7295], ["Hf", 0.1529, 0.6191, 0.9063], ["O", 0.1534, 0.2827, 0.6472], ["O", 0.0997, 0.4846, 0.6204], ["O", 0.832, 0.2011, 0.8243], ["O", 0.2687, 0.1133, 0.9513], ["Be", 0.861, 0.3, 0.6978], ["O", 0.9228, 0.6479, 0.6587], ["Be", 0.6334, 0.8621, 0.9109], ["O", 0.9211, 0.3315, 0.8834], ["O", 0.4646, 0.0093, 0.7064], ["O", 0.3834, 0.1325, 0.7761], ["Hf", 0.3681, 0.3649, 0.9021]]}, "definitions": "The barrier for holes is the channel's valence edge less the insulator's, and that for electrons is the insulator's conduction edge less the channel's. By our own rule, the glass's valence edge passes over one filled level for every 20 anions, which in oxides usually puts it 0.2 to 0.7 eV under the highest, and with nitrogen can put it further. Its conduction edge passes over up to as many empty levels that are spread over fewer than ten atoms.", "run_times": ["r²SCAN and HSE06 on the channel's crystal in our DFT code (8 atoms): 44 s on 16 vCPUs (Intel Xeon).", "melt, quench and vibrations of the glass with PET-MAD, 6 runs (120 atoms): 1,316 to 4,186 s each on 4 vCPUs (AMD EPYC, Intel Xeon).", "r²SCAN relaxation of the glass in our DFT code, 6 runs (120 atoms): 196 to 1,055 s each on 16 vCPUs (AMD EPYC, Intel Xeon).", "levels of the glass in our DFT code, once with HSE06 and twice with dielectric-dependent PBE0, 6 runs (120 atoms): 458 to 954 s each on 16 vCPUs (AMD EPYC, Intel Xeon).", "melt and quench of the insulator on the channel with PET-MAD, 10 runs (248 atoms): 829 to 1,494 s each on 16 vCPUs (AMD EPYC, Intel Xeon).", "r²SCAN relaxation of the stack in our DFT code, 10 runs (248 atoms): 217 to 675 s each on 16 vCPUs (AMD EPYC, Intel Xeon)."]}